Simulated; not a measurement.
{"material": "ZrRhSn", "space_group": "P-62m (189)", "method": "Plane-wave PAW DFT in our DFT code, on a perfect, fully ordered crystal, which may really be disordered, or stable only at another pressure or temperature. The main method, r²SCAN, relaxed it at 0 K within its space group, and searched its primitive cell for a lower electronic or magnetic state. Its Fermi surface is in r²SCAN, PBEsol, LAK (the meta-GGA of Lebeda, Aschebrock and Kümmel), HSE06 and r²SCAN with spin–orbit coupling, all from that structure and any moments, with no further search. Spin–orbit coupling is left out unless it's named. The interpolated bands were cut into sheets at a row of energies, for a thermal mean at 295 K, and Chambers's formula was summed over the electrons' semiclassical orbits on them, without magnetic breakdown. Except in any section on phonons, the scattering isn't calculated. Every state is assumed to have either the same mean free path λ or the same relaxation time, whose size then cancels from the weak-field Hall coefficient. The Hall tensors for assumed scattering in r²SCAN, PBEsol, LAK, HSE06 and r²SCAN with spin–orbit coupling, at 295 and 0 K, and any bands' parts of them, come instead from further runs, in which our own code summed the weak-field limit of Chambers's formula over the sheets' triangles, with no orbits. Those sheets were cut at the usual accuracy.", "definitions": "The Hall tensor R is that of E = (R B) × J, and is negative for electrons. Its mean is a third of its trace. The Hall density is 1/|eR|, from that mean, and counts the carriers only for a single round pocket. ρλ is the resistivity times an equal path, and its mean is that of the mean conductivity. The Hall mobility is the size of the mean R over the mean resistivity, so in an anisotropic metal it mixes directions. It's left out where the anisotropy is extreme, or puts it above the mobility for every choice of axes. The ballistic conductance is per area of the named plane. x lies along a, y in the plane of a and b, and z at right angles to both.", "tests": "Our tests, as shares of a Hall tensor's largest component (or of 0.5e-10 m³/C, if that is more), for assumed scattering: in the main method, finer meshes and sheets moved about 4,000 metals' tensors at 0 K by a median 0.3%, about one in 100 by over 10%, and the worst by 56%. Our own sum over the triangles stands in for the orbits where the usual sheets failed, where ρλ differs over tenfold between directions, or where the tensors at 0 and 295 K lie very far apart. In PBEsol, VASP with BoltzTraP2 repeated 131 cells of up to 8 atoms within a median 2.5% for equal paths and 5% for equal times, though a tenth were over about 20% off, and the worst 73%. The finer settings moved the mean transverse magnetoresistance at 100 T nm by a median 0.3% of itself and up to 20%, where it's over 0.001%. HSE06's k-mesh is twice as coarse as the others', and neither it nor the phonons' meshes were tested.", "lab_check": "Our Hall coefficients missed their lab check, which was fixed beforehand for equal paths. In 15 nonmagnetic compounds at room temperature, two of them silicides and none an aluminide, the main method's differed from the measured ones by a median 59%, with one sign wrong, and 5 of 14 elements' signs were wrong too. For equal times the compounds' differed by 57%, with no sign wrong. With the phonons' own scattering they differed by 39%, with no sign wrong, in the 14 that gave a value. Most of the measurements are of films or were read off figures, and three doubtful ones were left out. Other studies of three of our worst misses, which we looked for only afterwards, differ from those used by up to tenfold and lie nearer to ours, so these figures may overstate our errors up to twofold.", "series": ["Crystals in P-62m with 1+2 Rh, 3 Sn and 3 X in the primitive cell: Hall coefficients"], "doubts": ["Some of these results are doubtful; see the notes after them."], "with_the_phonons'_scattering": "Its phonons weren't calculated, so its stability is unchecked too.", "Hall_coefficient_at_295_K_for_assumed_scattering_1e-10_m3_C": {"r²SCAN": {"equal_mean_free_paths": {"field along a": 15.4, "field along c": 35.9, "mean": 22.2}, "equal_relaxation_times": {"field along a": 11.2, "field along c": 21.9, "mean": 14.8}}, "PBEsol": {"equal_mean_free_paths": {"field along a": 14.0, "field along c": 28.4, "mean": 18.8}, "equal_relaxation_times": {"field along a": 10.7, "field along c": 17.5, "mean": 12.9}}, "LAK": {"equal_mean_free_paths": {"field along a": 17.1, "field along c": 32.2, "mean": 22.1}, "equal_relaxation_times": {"field along a": 12.0, "field along c": 20.9, "mean": 15.0}}, "HSE06": {"equal_mean_free_paths": {"field along a": 16.7, "field along c": 45.2, "mean": 26.2}, "equal_relaxation_times": {"field along a": 10.9, "field along c": 28.8, "mean": 16.9}}, "r²SCAN with spin–orbit coupling": {"equal_mean_free_paths": {"field along a": 15.7, "field along c": 38.4, "mean": 23.2}, "equal_relaxation_times": {"field along a": 11.1, "field along c": 24.2, "mean": 15.4}}}, "its_mean_for_equal_paths": {"sign": "All 5 methods with a value have it positive, though they share that assumption.", "range_across_methods_1e-10_m3_C": 7.4, "as_percent_of_their_mean_size": 33.0}, "from_that_mean": {"r²SCAN": {"sign": "as of holes", "Hall_density_1e22_per_cm3": 0.281, "Hall_density_per_atom": 0.0535, "Hall_mobility_for_each_nm_of_path_cm2_V_s": 6.37}, "PBEsol": {"sign": "as of holes", "Hall_density_1e22_per_cm3": 0.332, "Hall_density_per_atom": 0.0632, "Hall_mobility_for_each_nm_of_path_cm2_V_s": 5.35}, "LAK": {"sign": "as of holes", "Hall_density_1e22_per_cm3": 0.282, "Hall_density_per_atom": 0.0537}, "HSE06": {"sign": "as of holes", "Hall_density_1e22_per_cm3": 0.238, "Hall_density_per_atom": 0.0453}, "r²SCAN with spin–orbit coupling": {"sign": "as of holes", "Hall_density_1e22_per_cm3": 0.269, "Hall_density_per_atom": 0.0511, "Hall_mobility_for_each_nm_of_path_cm2_V_s": 6.63}}, "by_band_in_r²SCAN_for_equal_paths": {"about": "The bands near the Fermi level, upwards in energy, but for those with next to no part. Two that a screw axis sticks together on a face of the zone count as one.", "bands": [{"percent_of_the_conductivity": 20.7, "part_of_the_mean_Hall_coefficient_1e-10_m3_C": 23.1}, {"percent_of_the_conductivity": 39.5, "part_of_the_mean_Hall_coefficient_1e-10_m3_C": -3.06}, {"percent_of_the_conductivity": 39.7, "part_of_the_mean_Hall_coefficient_1e-10_m3_C": 2.19}]}, "magnetoresistance": {"about": "The rise of the resistivity in a field, in % and to no finer than 0.001, for equal paths. It depends only on the field times the path. A mean is over fields and currents along x, y and z. These values have no lab check.", "transverse_mean": {"r²SCAN": {"100 T nm": 0.73, "1000 T nm": 31.0}, "PBEsol": {"100 T nm": 0.78, "1000 T nm": 35.0}, "LAK": {"100 T nm": 0.81, "1000 T nm": 31.0}, "HSE06": {"100 T nm": 0.63, "1000 T nm": 27.0}, "r²SCAN with spin–orbit coupling": {"100 T nm": 0.68, "1000 T nm": 30.0}}, "longitudinal_mean": {"r²SCAN": {"100 T nm": 0.39, "1000 T nm": 11.0}, "PBEsol": {"100 T nm": 0.43, "1000 T nm": 14.0}, "LAK": {"100 T nm": 0.48, "1000 T nm": 12.0}, "HSE06": {"100 T nm": 0.33, "1000 T nm": 9.5}, "r²SCAN with spin–orbit coupling": {"100 T nm": 0.37, "1000 T nm": 11.0}}, "in_r²SCAN_at_100_T_nm": {"field along x": {"current along x": 0.59, "current along y": 1.8, "current along z": 0.15}, "field along y": {"current along x": 1.9, "current along y": 0.58, "current along z": 0.15}, "field along z": {"current along x": 0.17, "current along y": 0.17, "current along z": 0.001}}}, "Fermi_surface": {"r²SCAN": {"rho_lambda_1e-16_ohm_m2": {"along a": 235.0, "along c": 12.9, "mean": 34.9}, "mean_speed_1e5_m_s": 5.05, "ballistic_conductance_1e15_S_m2": {"(0001)": 0.405, "(10-10)": 0.0691, "(11-20)": 0.068, "(10-11)": 0.352}}, "PBEsol": {"rho_lambda_1e-16_ohm_m2": {"along a": 219.0, "along c": 13.1, "mean": 35.1}, "mean_speed_1e5_m_s": 4.62, "ballistic_conductance_1e15_S_m2": {"(0001)": 0.401, "(10-10)": 0.0734, "(11-20)": 0.0723, "(10-11)": 0.348}}, "LAK": {"rho_lambda_1e-16_ohm_m2": {"along a": 260.0, "along c": 12.7, "mean": 34.6}, "mean_speed_1e5_m_s": 5.2, "ballistic_conductance_1e15_S_m2": {"(0001)": 0.411, "(10-10)": 0.0648, "(11-20)": 0.0637, "(10-11)": 0.357}}, "HSE06": {"rho_lambda_1e-16_ohm_m2": {"along a": 261.0, "along c": 12.6, "mean": 34.5}, "mean_speed_1e5_m_s": 6.09, "ballistic_conductance_1e15_S_m2": {"(0001)": 0.412, "(10-10)": 0.0645, "(11-20)": 0.0636, "(10-11)": 0.357}}, "r²SCAN with spin–orbit coupling": {"rho_lambda_1e-16_ohm_m2": {"along a": 242.0, "along c": 12.9, "mean": 35.0}, "mean_speed_1e5_m_s": 5.03, "ballistic_conductance_1e15_S_m2": {"(0001)": 0.404, "(10-10)": 0.0671, "(11-20)": 0.0658, "(10-11)": 0.351}}}, "at_0_K": {"Hall_coefficient_1e-10_m3_C": {"r²SCAN": {"equal_mean_free_paths": {"field along a": 14.8, "field along c": 45.1, "mean": 24.9}, "equal_relaxation_times": {"field along a": 11.3, "field along c": 23.1, "mean": 15.2}}}, "largest_change_of_a_component_with_finer_meshes_and_sheets_in_r²SCAN": {"equal_mean_free_paths": {"1e-10_m3_C": 0.36, "percent_of_the_largest_component": 0.8}, "equal_relaxation_times": {"1e-10_m3_C": 0.27, "percent_of_the_largest_component": 1.2}}}, "copper_calculated_likewise": {"Hall_coefficient_at_295_K_1e-10_m3_C": {"with_the_phonons'_scattering": {"r²SCAN": -0.399, "PBEsol": -0.389, "RPBE": -0.477}, "equal_mean_free_paths": {"r²SCAN": -0.357, "PBEsol": -0.358, "LAK": -0.35, "HSE06": -0.375}, "equal_relaxation_times": {"r²SCAN": -0.452, "PBEsol": -0.453, "LAK": -0.444, "HSE06": -0.472}}, "transverse_magnetoresistance_at_100_T_nm_percent": {"r²SCAN": 0.027, "PBEsol": 0.027, "LAK": 0.027, "HSE06": 0.028}}, "structure_in_r²SCAN": {"conventional_cell": {"lengths_A": [7.3359, 7.3359, 3.6735], "angles_deg": [90.0, 90.0, 120.0]}, "primitive_vectors_A": [[7.3359, 0.0, 0.0], [-3.668, 6.3531, 0.0], [0.0, 0.0, 3.6735]], "fractional_sites": [["Zr", 0.3974, 0.0, 0.0], ["Zr", 0.0, 0.3974, 0.0], ["Zr", 0.6026, 0.6026, 0.0], ["Rh", 0.0, 0.0, 0.0], ["Rh", 0.3333, 0.6667, 0.5], ["Rh", 0.6667, 0.3333, 0.5], ["Sn", 0.733, 0.0, 0.5], ["Sn", 0.0, 0.733, 0.5], ["Sn", 0.267, 0.267, 0.5]]}, "notes_on_the_results": {"doubts": ["In HSE06 the program warned of a possible lower state, with a gap or unpaired spins, though true metals can get that warning too. None was searched for.", "In r²SCAN its ρλ differs 18-fold between directions, so a polycrystal's Hall coefficient can lie far from this mean.", "In LAK and HSE06 it conducts so poorly in some direction that the Hall components with the current or the Hall voltage along it, and so their mean, may be numerically unsure."]}, "run_times": ["r²SCAN relaxation of the crystal, with a search for lower electronic states, in our DFT code (9 atoms): 68 s on 32 vCPUs (AMD EPYC).", "r²SCAN Fermi sheets at 295 K, with their orbits in a magnetic field, in our DFT code (9 atoms): 83 s on 16 vCPUs (AMD EPYC).", "r²SCAN Fermi sheets at 0 K, with their orbits in a magnetic field, in our DFT code, 2 runs (9 atoms): 29 to 32 s each on 16 vCPUs (AMD EPYC, AMD EPYC 9755).", "PBEsol Fermi sheets at 295 K, with their orbits in a magnetic field, in our DFT code (9 atoms): 23 s on 16 vCPUs (AMD EPYC).", "LAK Fermi sheets at 295 K, with their orbits in a magnetic field, in our DFT code (9 atoms): 69 s on 16 vCPUs (AMD EPYC 9755).", "HSE06 Fermi sheets at 295 K, with their orbits in a magnetic field, in our DFT code (9 atoms): 176 s on 16 vCPUs (Intel Xeon).", "r²SCAN with spin–orbit coupling Fermi sheets at 295 K, with their orbits in a magnetic field, in our DFT code (9 atoms): 83 s on 16 vCPUs (AMD EPYC).", "r²SCAN Fermi sheets at 295 K, for the sum over their triangles, in our DFT code (9 atoms): 50 s on 16 vCPUs (AMD EPYC).", "PBEsol Fermi sheets at 295 K, for the sum over their triangles, in our DFT code (9 atoms): 68 s on 16 vCPUs (AMD EPYC).", "LAK Fermi sheets at 295 K, for the sum over their triangles, in our DFT code (9 atoms): 59 s on 16 vCPUs (AMD EPYC).", "HSE06 Fermi sheets at 295 K, for the sum over their triangles, in our DFT code (9 atoms): 213 s on 16 vCPUs (AMD EPYC).", "r²SCAN with spin–orbit coupling Fermi sheets at 295 K, for the sum over their triangles, in our DFT code (9 atoms): 141 s on 16 vCPUs (AMD EPYC).", "r²SCAN Fermi sheets at 0 K, for the sum over their triangles, in our DFT code (9 atoms): 34 s on 16 vCPUs (AMD EPYC)."]}